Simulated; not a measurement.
{"formula": "RbKPdS2", "space_group": "Imm2", "property": "electric field gradients and quadrupole couplings", "method": {"name": "r²SCAN+rVV10", "program": "dft", "known_error": "In our tests on 74 crystals, 83 quadrupole couplings of various elements lay typically 10% from the measured ones, and within 25% four times in five, though small ones can be far off."}, "notes": ["The gradients are for atoms at rest. Vzz is the tensor's principal value of largest size. A coupling is the size of eQVzz/h, for the isotope's tabulated quadrupole moment Q (Stone, IAEA, INDC(NDS)-0833, 2021).", "The remaining notes are on the crystal's structure and ground state.", "The gap in r²SCAN+rVV10 is typically 20 to 30% too narrow, by our tests."], "caution": "Some of these results are doubtful; see the notes after them.", "values": {"sites": {"Rb": {"Vzz_1e21_V_per_m2": 4.7, "asymmetry": 0.3, "isotope": "87Rb", "quadrupole_coupling_size_MHz": 15.2, "highest_NQR_line_MHz": 7.7}, "K": {"Vzz_1e21_V_per_m2": 1.58, "asymmetry": 0.5, "Vzz_axis": "along a (towards a neighbouring K)", "isotope": "39K", "quadrupole_coupling_size_MHz": 2.3, "highest_NQR_line_MHz": 1.2}, "Pd": {"Vzz_1e21_V_per_m2": null}, "S": {"Vzz_1e21_V_per_m2": -9.64, "asymmetry": 0.34, "isotope": "33S", "quadrupole_coupling_size_MHz": 16.2, "highest_NQR_line_MHz": 8.24}}}, "structure": {"cell": {"a": 3.62, "b": 7.207, "c": 9.52}, "sites": [["Rb", "2a", 0, 0, 0], ["K", "2a", 0, 0, 0.382], ["Pd", "2b", 0, 0.5, 0.1892], ["S", "4d", 0, 0.2145, 0.6897]], "relaxed_in": "r²SCAN+rVV10", "starting_structure": "a calculated one from the Open Quantum Materials Database"}, "ground_state": {"method": "r²SCAN+rVV10", "program": "dft", "energy_above_hull_meV_per_atom": 7, "magnetic_order": "none"}, "notes_on_the_results": {"notes": ["In 10²¹ V/m², Vzz comes out as −3.0 (asymmetry 0.99) at Pd. That isn't given as a value, since it's what is left of large parts that cancel, on which our codes have disagreed.", "Where the asymmetry is near 1, Vzz's sign and axis say little."]}, "run_times": {"this_property": ["r²SCAN+rVV10 single point with electric field gradients (5 atoms, 288 k-points): 6 s on 4 vCPUs (AMD EPYC)."]}}